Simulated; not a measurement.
{"formula": "K2VSeS2", "space_group": "P-1", "property": "relaxed structure and formation energy", "method": {"name": "r²SCAN+rVV10", "program": "dft"}, "notes": ["A learned potential took the relaxation's first steps, and DFT finished it. No distortion of lower symmetry was looked for, except any that an order of spins or orbitals brings, so the crystal may be unstable against one.", "The hull is built from a list of measured and predicted phases of these elements, in the same method. Most of those were relaxed by a learned potential and then loosely by DFT, which in a few left the potential's cell as it was.", "In our tests the cohesive energies of 22 transition metals missed by 0.4 eV per atom on average, and a compound carries its elements' errors in proportion.", "A label such as K1 counts that element's sites, in the structure's order.", "The formation energy is relative to bcc K, bcc V, trigonal Se and orthorhombic S₈.", "Our list of phases has no other structure of this formula, so none was compared."], "caution": "Some of these results are doubtful; see the notes after them.", "structure": {"cell": {"a": 6.761, "b": 7.198, "c": 8.293, "alpha": 74.04, "beta": 67.88, "gamma": 64.71}, "sites": [["K", "2i", 0.0823, 0.1987, 0.1417], ["K", "2i", 0.311, 0.5818, 0.3238], ["V", "2i", 0.3815, 0.0524, 0.6664], ["Se", "2i", 0.39, 0.8109, 0.9099], ["S", "2i", 0.1789, 0.365, 0.7239], ["S", "2i", 0.2632, 0.9674, 0.4897]], "relaxed_in": "r²SCAN+rVV10", "before_relaxation": {"source": "a guess, made by putting other elements into another crystal's structure, and relaxing or resizing it with learned potentials", "space_group": "P-1", "cell": {"a": 6.862, "b": 7.25, "c": 8.303, "alpha": 74.77, "beta": 68.89, "gamma": 65.83}, "sites": [["K", "2i", 0.0917, 0.2037, 0.1365], ["K", "2i", 0.3207, 0.5749, 0.3218], ["V", "2i", 0.3753, 0.0525, 0.6668], ["Se", "2i", 0.3757, 0.8147, 0.9086], ["S", "2i", 0.1737, 0.36, 0.7211], ["S", "2i", 0.2734, 0.9622, 0.4791]]}}, "values": {"formation_energy_eV_per_atom": -1.335, "energy_above_hull_meV_per_atom": 5, "cohesive_energy_eV_per_atom": 3.94, "band_gap_eV": 0.81, "gap_is_direct": false, "least_direct_gap_eV": 0.98, "density_g_per_cm3": 2.7, "volume_Å3_per_atom": 27.91, "magnetic_order": "none", "dimensions_of_bonding": 3, "is_polar": false, "nearest_neighbours_Å": {"V–S": 2.15, "V–Se": 2.28, "K–S": 3.15}, "neighbours": {"K1": "4 S at 3.15 to 3.35 Å and 3 Se (1 at 3.29, 1 at 3.40 and 1 at 3.41 Å)", "K2": "5 S (4 at 3.22 to 3.49 and 1 at 3.93 Å) and 2 Se at 3.32 Å [1 more S at 4.07 Å]", "V": "3 S (1 at 2.15, 1 at 2.22 and 1 at 2.23 Å), 1 Se at 2.28 Å and 1 V at 2.75 Å [VS₃Se tetrahedron, angles 104 to 114°]", "Se": "1 V at 2.28 Å and 5 K at 3.29 to 3.41 Å", "S1": "1 V at 2.15 Å and 5 K at 3.15 to 3.49 Å", "S2": "2 V at 2.22 and 2.23 Å (76° apart) and 4 K (3 at 3.27 to 3.35 and 1 at 3.93 Å)"}, "shortest_distances_of_other_pairs_Å": {"K–V": 3.89}, "lowest_mixture_of_other_formulas": [{"formula": "K3VS4", "space_group": "Pnma", "share_of_atoms": 0.556, "formation_energy_eV_per_atom": -1.392, "structure_is_from": "the Materials Project"}, {"formula": "K3VSe4", "space_group": "Pnma", "share_of_atoms": 0.333, "formation_energy_eV_per_atom": -1.254, "structure_is_from": "Alexandria"}, {"formula": "VS", "space_group": "P6_3/mmc", "share_of_atoms": 0.111, "formation_energy_eV_per_atom": -1.338, "structure_is_from": "the Materials Project"}], "energy_above_that_mixture_meV_per_atom": 5}, "notes_on_the_results": {"notes": ["Through its 1 Se and 3 S, V shares an edge with 1 V. That count leaves out K.", "The relaxed crystal is itself among the listed phases, one built by analogy with a form of K₂SnSeS₂.", "No lower state came from starting with parallel or opposed spins. The first, coarse run had moments, which died in the relaxation.", "The band gap is indirect, from a point near k = (0.53, 0.18, 0.57) to Γ. The least direct gap lies at a point near k = (0.47, 0.18, 0.42). Here k is in the reciprocal axes of the conventional cell.", "At its size, the gap in r²SCAN+rVV10 is typically 20 to 40% too narrow, by our tests, and can be under half the real one."], "on_the_method": {"known_error": "On compounds with a large volume per atom in our tests, it missed measured formation enthalpies by 0.06 eV per atom and volumes by 1.7% on average. Its competing phases and elements may have used any of our builds. Put on one zero, their energies agreed within 0.13 meV per atom in nine of ten, but about one magnetic run in fifty ended in another state."}}, "run_times": {"relaxation_and_ground_state": ["The learned potential PET-OMat, first guess at the structure, which DFT may not use (12 atoms): 12 s on 4 vCPUs (AMD EPYC).", "r²SCAN+rVV10 single point, 5 runs (12 atoms): from 10 s (36 k-points, spin-polarised) to 16 s (48 k-points, spin-polarised, light settings) on 16 vCPUs (AMD EPYC), summing to 59 s.", "r²SCAN+rVV10 single point (12 atoms, 48 k-points, light settings): 11 s on 4 vCPUs (AMD EPYC).", "r²SCAN+rVV10 relaxation, 2 runs (12 atoms, 60 k-points, spin-polarised, 6 steps): 26 to 28 s each on 16 vCPUs (AMD EPYC).", "r²SCAN+rVV10 single point with band energies, 3 runs (12 atoms, 80 k-points): from 10 s (bands at 15 k-points) to 14 s (bands at 38 k-points) on 16 vCPUs (AMD EPYC), summing to 38 s.", "Together these used 42 vCPU-minutes."]}}